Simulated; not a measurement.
{"formula": "Mg2Si", "space_group": "Fm-3m", "property": "the optical frequencies, with the atoms that move in each", "method": {"name": "lattice dynamics at Γ, starting from the crystal as relaxed in rev-vdW-DF2", "program": "VASP 6.6.1", "run_in": "rev-vdW-DF2", "as_run": ["VASP calculated the vibrations at Γ from displacements in rev-vdW-DF2, for the relaxed crystal."], "in_general": "The harmonic frequencies at the zone centre of the primitive cell are calculated in the ground state's own method and magnetic order, for a metal or an insulator. They leave out the longitudinal shift, anharmonicity and the rest of the zone, so they can't show that a crystal is stable. Against 15 or more crystals' measurements, r²SCAN's and HSE06's highest frequency was typically 2 or 3% off, more if soft. Our DFT code gives the force constants, or VASP the forces on displaced atoms, from which our own scripts take them. The scripts impose the crystal's symmetry and the acoustic sum rule, and find the modes."}, "notes": ["VASP calculated the vibrations at Γ from displacements in rev-vdW-DF2, for the relaxed crystal."], "structure": {"cell": {"a": 6.344}, "sites": [["Mg", "8c", 0.25, 0.25, 0.25], ["Si", "4a", 0, 0, 0]], "relaxed_in": "rev-vdW-DF2", "starting_structure": "a measured one from the Crystallography Open Database"}, "values": {"lowest_optical_vibration_at_Γ_in_cm⁻¹": 257, "highest_vibration_at_Γ_without_the_longitudinal_shift_in_cm⁻¹": 275}, "notes_on_the_results": {"notes": ["Optical vibrations at Γ in cm⁻¹, each with the element that has the largest share of its kinetic energy: 257 (×3, 100% Mg), 275 (×3, 63% Si). In a polar crystal these are the transverse frequencies.", "Each element's frequency in cm⁻¹, if one of its atoms moved in every primitive cell, all in step, with the other atoms held, as a root mean square over sites and directions: Mg 217 and Si 219. The root mean square of all the frequencies at Γ, with the three acoustic ones as zero, is 217 cm⁻¹."]}, "run_times": {"this_calculation": ["VASP, rev-vdW-DF2 forces in one displaced cell for Γ phonons, 2 runs (3 atoms, 6×6×6 k-mesh): 18 to 38 s each on 16 vCPUs (AMD EPYC)."]}}